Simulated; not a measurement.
{"formula": "BeAl2SiN4", "space_group": "I-42m", "property": "self-trapping of a carrier as a small polaron", "of": {"carrier": "electron"}, "method": {"name": "r²SCAN supercell at one k-point, searched from several distortions in PBEsol, with the carrier's self-interaction avoided by taking its energy from an orbital of the distorted, neutral cell and its forces from a run with a twentieth of it, and corrected for the cell's size", "program": "VASP 6.6.1, with our DFT code for the permittivities, and pydefect 0.10.1 for the correction", "known_error": "In 34 cases in oxides and halides, of which only three were free holes, it agreed with measurement on whether a carrier traps itself."}, "notes": ["A starting distortion around a single atom was calculated for Al and Si, and for no other element.", "The remaining notes are on the crystal's structure and ground state.", "The gap in r²SCAN is typically 20 to 30% too narrow, by our tests."], "values": {"trapping_energy_eV": 0.0}, "structure": {"cell": {"a": 4.22, "c": 8.446}, "sites": [["Be", "2a", 0, 0, 0], ["Al", "4d", 0, 0.5, 0.25], ["Si", "2b", 0, 0, 0.5], ["N", "8i", 0.2435, 0.2435, 0.3831]], "relaxed_in": "r²SCAN", "starting_structure": "a calculated one from the Alexandria database"}, "ground_state": {"method": "r²SCAN", "program": "our DFT code", "energy_above_hull_meV_per_atom": 50, "magnetic_order": "none"}, "notes_on_the_results": {"notes": ["The supercell has 96 atoms, and its images lie 9.9 Å apart. In that cell, at one mean-value k-point, away from Γ, VASP relaxed three starting distortions with PBEsol, in which none bound the electron, and then the likeliest of them with r²SCAN. In r²SCAN, at that k-point, the undistorted cell's lowest empty orbital is 48% on N, 29% on Al, 14% on Si and 10% on Be, counting only what lies within spheres about the atoms, which would miss much of it if it is s-like.", "No self-trapped electron was found. Held on and around one N (one with 2 Al, 1 Be and 1 Si neighbours), it costs 0.92 eV more than a free electron at the conduction-band bottom, and is on the verge of spreading out. So the trapping energy is given as 0. A large polaron, wider than the cell, isn't ruled out."]}, "run_times": {"this_property": ["Our DFT code, r²SCAN single point (8 atoms, 128 k-points): 5 s on 4 vCPUs (Intel Xeon 6975P-C).", "Our DFT code, r²SCAN DFPT Γ-point phonons, permittivity and Born charges with their ground state (8 atoms, 128 k-points, further k-points of its own for the field's response): 20 s on 4 vCPUs (Intel Xeon Platinum 8124M).", "pydefect, finite-size charge corrections: 2 s on 4 vCPUs (AMD EPYC)."]}}